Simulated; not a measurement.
{"title": "A matched pair for the selective deposition of Ru: Ru(EtCp)₂, with SiMe₃(NMe₂) as the inhibitor, on Ru(0001) and on TiO₂", "precursor": "Ru(EtCp)₂ [bis(ethylcyclopentadienyl)ruthenium]", "inhibitor": "SiMe₃(NMe₂) [(dimethylamino)trimethylsilane]", "co-reactant": "H₂ [hydrogen]", "series": ["Selective deposition: each precursor, after SiMe₃(NMe₂) [(dimethylamino)trimethylsilane], on two surfaces. The first is bare Ru(0001), and the second is amorphous TiO₂ with 4.1 OH per nm²", "Selective deposition: Ru(EtCp)₂ [bis(ethylcyclopentadienyl)ruthenium], after each inhibitor, on two surfaces. The first is bare Ru(0001), and the second is amorphous TiO₂ with 4.1 OH per nm²", "Selective deposition: Ru(EtCp)₂ [bis(ethylcyclopentadienyl)ruthenium], after SiMe₃(NMe₂) [(dimethylamino)trimethylsilane], on two surfaces. The first is bare Ru(0001), and the second is each member in turn"], "method": "Plane-wave PAW DFT, on periodic slabs. Learned potentials quenched any glass and proposed the poses and paths, and r²SCAN+rVV10 refined the lowest, so it gives the structures, bond lengths and charges. The other functionals' energies are single points on those structures, with hybrids only where the slab has a gap. A lower pose or path may exist, and only a few sorts of first reaction were searched. On a layer those were up to three sorts at what is left of the surface, and one attack on the inhibitor.", "known_errors": "Such calculations failed our test of whether they predict a measured selectivity. A kinetic rule, which we fixed beforehand, turned their energies into a call of growth on one surface, on the other, or with no selectivity. It was right for 22 of 50 published cases (44%), where always saying “no selectivity” is right for 25. Of the 25 selective cases it got 6 and had 3 backwards, and it called 9 of the other 25 selective. Where all the functionals agreed it was right for 19 of 38. On 24 further cases it got 11, as does that same guess. This tests the slabs, the energies and that rule together, and says nothing of any one energy's accuracy. The simpler comparisons of rates that are given here weren't tested themselves, and neither they nor the methods' agreement should be read as a forecast of whether or where a film grows. Each surface is one small, ideal patch, which is taken to stay as it is. A rate is that of the most reactive site that was found, however scarce, so a face with few such sites can seem as reactive as one with many. Steps, grain boundaries, dirt, later reactions, the precursor's decomposition in the gas and the growth of nuclei are left out, so a ratio of first steps' rates isn't a film's selectivity. This method's transition states missed our check against measurements: r²SCAN+rVV10 put 18 of 19, mostly of small molecules on silicon and metals, lower against the gas than experiments do, and was off by 0.38 eV on average (76% of their mean size, or 3.7 decades in a rate at 250 °C), and rev-vdW-DF2 by 0.30 eV (59%). A second check judged r²SCAN+rVV10's mean errors by pass marks that we fixed beforehand. Its measurements are mostly of small molecules, and its desorptions mostly of weakly bound ones, near 200 K. The 55 free-energy barriers to desorption from metals were 22% off, mostly too high, which passes, but is no better than guessing one value for all (rev-vdW-DF2 was 30% off, mostly too low, and misses). Without Au and Ag r²SCAN+rVV10's error is 32%, which would miss. The 31 on bare oxides and graphite were 18% off, which passes (rev-vdW-DF2 was 29% off, and misses). The 20 prefactors of desorption were 1.5 decades off, mostly too high, which only just passes, but is no better than guessing one value for all. The 16 free-energy barriers to a first reaction on metals were 26% off, mostly too low, which misses (rev-vdW-DF2 was 26% off, mostly too low, and misses). The 14 free-energy barriers to a layer's decomposition on metals were 51% off, mostly too high, which misses, and is no better than guessing one value for all (rev-vdW-DF2 was 50% off, and misses). The worst was four times too high, in a perfect layer that left its fragments no free site, and 3 more layers gave no value. The 10 chances that a precursor reacts at a collision were 4.2 decades off, too high in 8, which misses, and is no better than guessing one value for all (rev-vdW-DF2 was 4.0 decades off, too high in 8, and misses). About half of those references are our estimates from the dose that saturates a face, whereas the calculation is for its best site. The 12 chances that H₂ or CH₄ reacts at a collision with a metal were 1.6 decades off, too high in 12, which passes (rev-vdW-DF2 was 1.0 decades off, too high in 10, and passes). The 43 full layers' densities were 27% off, which misses. On metals the outcome was right for 42 of 43 molecules that react on heating, and 18 of 27 that leave whole, which misses. Another 5 of its slowest cases hadn't ended. No rate was checked for a precursor of Mo, Ru or Hf, on a native oxide, or for any precursor on a layer.", "definitions": "Energies are electronic ones, in eV, with no zero-point term. A binding energy, a top and a reaction energy count from the surface and the molecule apart, and are negative where they lie lower. A reaction's top is its highest saddle, or what stands in for one, and its products may lie higher still. Its barrier is that top above the whole molecule's bound state, as it's given. No barrier was searched between that state and the gas or a path's start, so the desorption barrier is taken as the binding's size. A reaction's values are those of the site where its path was followed, and its product may lie lower at another. A table of the fastest reaction's rates takes each method's own fastest at each temperature. But on a layer each reaction's way in from the gas was followed too, and gives the top where it's the harder step. A layer's loss counts from the intact layer, with any co-reactant apart. It's that of one of the better-held molecules, so a weaker one may go sooner, and the last ones later. A method that has no value for it is given r²SCAN+rVV10's in the fates. Those and the uptakes are a freshly dosed layer's, before any co-reactant. A star marks what is bound to the surface, and ·H a molecule or ligand that has taken up a hydrogen.", "rates": {"about": "Rates are by transition-state theory, from each named method's energies on r²SCAN+rVV10's structures, with a value for each temperature. The spread is the range of the methods' logarithms. rev-vdW-DF2 and optB88-vdW are close kin, so their agreement shows little. Gases are ideal, with their translation, rigid rotation, symmetry number and spin. Calculated vibrations are r²SCAN+rVV10's harmonic ones, of the whole molecule and of the surface's light atoms that it engages. A small imaginary one counts as real, and any under 50 cm⁻¹ is raised to that. Estimated vibrations come from a rule of ours, which turns a gas's rigid motions into soft vibrations and is fitted to calculated ones, so their prefactors are only typical ones. On 919 calculated states, most of them outside that fit, it misses the free energy's thermal part by 12% on average (about 13-fold in a rate at 280 °C), and by far more with bulky ligands, so it's shifted to match a like calculated state where there is one. For a bulky precursor that is bonded or reacting on an insulator's layer, that shift instead comes from fits of ours to how tightly its structure is held, made on about 4,000 calculated states. With each face left out in turn, they miss those states' thermal part by 5% on average (about threefold in a rate at 250 °C). They're less sure in the most crowded states, and at a top that is no saddle. On a conductor's layer the same fits are used, and are less sure, since they were made on insulators. They're corrected there by half of their mean miss on the clean face, for that precursor or else for others. Every site is taken to cover 0.2 nm², to match the calculated one, to ignore its neighbours and to trap each molecule that strikes it while it's empty. Desorption follows from that by detailed balance. “At once” marks a constant over kT/h, about 10¹³ s⁻¹, where this theory fails and no spread is given. A reaction's rate is how fast an unreacted site is converted for good, if that were its only reaction. A product can fall back until its by-product leaves, or until a further step uses it up, which is assumed to take a second. Only the time that a site spends unreacted is counted, so a rate can exceed that step's. A reaction with no barrier, whose product lies below the bound molecule, is taken straight from the gas, with no wait as that molecule, so its rate is an upper limit. A layer's group that leaves as a molecule counts as lost only once it's in the gas. An H atom that splits off an arriving molecule on a metal is assumed not to return. The rate includes the wait for a molecule, so it can't exceed the collisions, and methods that all reach that limit may still differ on the barrier. Tunnelling, other conformers and a weakly bound molecule's free gliding are left out, so the spread isn't the whole error. These are single steps on an ideal face, and not rates of growth.", "celsius": [150, 250, 350], "pressures_Pa": {"precursor": 10, "inhibitor": 100, "co-reactant": 100}}, "surfaces": {"Ru(0001)": {"is": "bare Ru(0001)", "work_function_eV": {"r²SCAN+rVV10": 5.15}}, "TiO₂": {"is": "amorphous TiO₂ with 4.1 OH per nm²", "note": "This is one patch of 1.5 nm² of one glass, whose sites differ from each other and from other patches'. It has a hollow about 5 Å deep.", "slab's_band_edges_from_the_vacuum_eV": {"r²SCAN+rVV10": {"highest_filled": -7.82, "lowest_empty": -4.6}, "HSE06-D3(BJ)": {"highest_filled": -8.55, "lowest_empty": -4.15}}}}, "precursor_on_the_clean_surfaces": {"Ru(0001)": {"cell": "1.01 nm², 64 atoms before the gas, 3×3 k-points and 510 eV", "doubts": ["Some of these results are doubtful; see the notes after them."], "whole_molecule": {"shortest_distances_Å": {"its Ru to the face's Ru": 2.56, "its C to the face's Ru": 2.14}, "its_most_stretched_bond": "Ru–C, by 114%", "bader_charge_of_the_bound_molecule_e": -0.38, "binding_energy_eV": {"r²SCAN+rVV10": -3.15, "rev-vdW-DF2": -2.7, "optB88-vdW": -2.62, "spread": "0.53 eV (17%)"}, "vibrations": "calculated", "desorption": {"log10_prefactor_per_second_at_250_C": 18.1, "log10_rate_constant_per_second": {"r²SCAN+rVV10": [-20.3, -13.0, -8.0], "rev-vdW-DF2": [-15.0, -8.6, -4.3], "optB88-vdW": [-14.0, -7.9, -3.7], "spread": [6.3, 5.1, 4.3]}}}, "fastest_reaction_by_r²SCAN+rVV10_at_250_C": {"equation": "Ru(EtCp)₂ → C₁₄H₁₇Ru* + H*, by C–H scission", "doubts": ["Its top is the highest structure on the lowest way through all that DFT's search calculated, and may be no true saddle.", "Some of these results are doubtful; see the notes after them."], "sort": "scission of one of its C–H bonds", "lengths_at_its_top_Å": {"C–H, parting": 1.44}, "bader_charge_of_the_gas's_atoms_at_its_end_e": -0.59, "barrier_eV": {"r²SCAN+rVV10": 0.21, "rev-vdW-DF2": 0.18, "optB88-vdW": 0.22, "spread": "0.04 eV (19%)"}, "reaction_energy_eV": {"r²SCAN+rVV10": -3.94, "rev-vdW-DF2": -3.44, "optB88-vdW": -3.31, "spread": "0.63 eV (16%)"}, "vibrations": "calculated", "log10_prefactor_per_second_at_250_C": 13.0, "notes_on_the_results": {"doubts": ["An approximate top stands in for its transition state, so its rate is rough.", "On its path the molecule comes near its periodic image, so the values include that contact."]}}, "log10_rate_of_the_fastest_reaction_per_site_per_second": {"r²SCAN+rVV10": [4.2, 4.1, 4.1], "rev-vdW-DF2": [4.2, 4.1, 4.1], "optB88-vdW": [4.2, 4.1, 4.1], "spread": [0.0, 0.0, 0.0]}, "other_reactions": [{"equation": "Ru(EtCp)₂ → Ru(EtCp)* + EtCp*", "no_result": "DFT followed it, but its top, its product or its rate was unsound, so its values are left out. As calculated it wasn't clearly faster than those that are given, though it might be."}], "notes_on_the_results": {"doubts": ["The bound molecule comes within 2.3 Å of its periodic image, so its energy includes that contact.", "The bound molecule has a bond far longer than in the gas (Ru–C, by 114%), so it's only loosely called whole. Its binding, and the barriers that count from it, are those of a molecule that has already opened or partly come apart."]}}}, "inhibitor_on_the_clean_surfaces": {"Ru(0001)": {"cell": "1.01 nm², 64 atoms before the gas, 3×3 k-points and 510 eV", "whole_molecule": {"shortest_distances_Å": {"its N to the face's Ru": 2.35}, "its_most_stretched_bond": "Si–N, by 5%", "bader_charge_of_the_bound_molecule_e": 0.03, "binding_energy_eV": {"r²SCAN+rVV10": -1.45, "rev-vdW-DF2": -1.1, "optB88-vdW": -1.15, "spread": "0.35 eV (24%)"}, "vibrations": "calculated", "desorption": {"log10_prefactor_per_second_at_250_C": 18.7, "log10_rate_constant_per_second": {"r²SCAN+rVV10": [1.7, 5.0, 7.2], "rev-vdW-DF2": [5.9, 8.4, 10.0], "optB88-vdW": [5.3, 7.9, 9.6], "spread": [4.2, 3.4, 2.8]}}}, "fastest_reaction_by_r²SCAN+rVV10_at_250_C": {"equation": "SiMe₃(NMe₂) → C₅H₁₄NSi* + H*, by C–H scission", "doubts": ["Some of these results are doubtful; see the notes after them."], "sort": "scission of one of its C–H bonds", "lengths_at_its_top_Å": {"C–H, parting": 1.45}, "bader_charge_of_the_gas's_atoms_at_its_end_e": -0.6, "barrier_eV": {"r²SCAN+rVV10": 0.3, "rev-vdW-DF2": 0.34, "optB88-vdW": 0.47, "spread": "0.17 eV (57%)"}, "top_eV": {"r²SCAN+rVV10": -1.16, "rev-vdW-DF2": -0.77, "optB88-vdW": -0.69, "spread": "0.47 eV (41%)"}, "reaction_energy_eV": {"r²SCAN+rVV10": -2.25, "rev-vdW-DF2": -1.81, "optB88-vdW": -1.68, "spread": "0.57 eV (25%)"}, "vibrations": "calculated", "log10_prefactor_per_second_at_250_C": 12.0, "notes_on_the_results": {"doubts": ["Its reaction energy is that of a lower form of the product, to which no way was calculated."]}}, "log10_rate_of_the_fastest_reaction_per_site_per_second": {"r²SCAN+rVV10": [5.4, 5.3, 5.3], "rev-vdW-DF2": [5.4, 5.3, 5.1], "optB88-vdW": [5.4, 5.2, 4.7], "spread": [0.0, 0.1, 0.6]}, "other_reactions": [{"equation": "SiMe₃(NMe₂) → SiMe₃* + NMe₂*", "doubts": ["Some of these results are doubtful; see the notes after them."], "r²SCAN+rVV10": {"reaction_energy_eV": -2.14}, "notes_on_the_results": {"doubts": ["No path was found.", "On its path the molecule comes near its periodic image, so the values include that contact.", "Its reaction energy is that of a lower form of the product, to which no way was calculated."]}}]}, "TiO₂": {"cell": "1.46 nm², 117 atoms before the gas, 1×1 k-points and 540 eV", "whole_molecule": {"shortest_distances_Å": {"its N to the face's Ti": 2.36}, "its_most_stretched_bond": "Si–N, by 5%", "bader_charge_of_the_bound_molecule_e": 0.12, "binding_energy_eV": {"r²SCAN+rVV10": -1.22, "rev-vdW-DF2": -0.99, "optB88-vdW": -1.27, "HSE06-D3(BJ)": -1.28, "ωB97M-V": -1.29, "spread": "0.30 eV (25%)"}, "vibrations": "calculated", "desorption": {"log10_prefactor_per_second_at_250_C": 19.1, "log10_rate_constant_per_second": {"r²SCAN+rVV10": [6.2, 8.7, 10.4], "rev-vdW-DF2": [8.9, 10.9, 12.2], "optB88-vdW": [5.7, 8.3, 10.0], "HSE06-D3(BJ)": [5.5, 8.2, 9.9], "ωB97M-V": [5.4, 8.1, 9.8], "spread": [3.5, 2.8, 2.4]}}}, "fastest_reaction_by_r²SCAN+rVV10_at_250_C": {"equation": "O–H* + SiMe₃(NMe₂) → O–SiMe₃* + HNMe₂", "sort": "exchange of its NMe₂ with the face's O–H", "lengths_at_its_top_Å": {"O–H, parting": 1.97, "H–N, forming": 1.02, "Si–O, forming": 2.14}, "barrier_eV": {"r²SCAN+rVV10": 0.41, "rev-vdW-DF2": 0.26, "optB88-vdW": 0.25, "HSE06-D3(BJ)": 0.36, "spread": "0.16 eV (39%)"}, "top_eV": {"r²SCAN+rVV10": -0.81, "rev-vdW-DF2": -0.74, "optB88-vdW": -1.01, "HSE06-D3(BJ)": -0.92, "spread": "0.27 eV (33%)"}, "reaction_energy_with_the_by_product_in_the_gas_eV": {"r²SCAN+rVV10": -1.23, "rev-vdW-DF2": -1.14, "optB88-vdW": -1.32, "HSE06-D3(BJ)": -1.38, "spread": "0.24 eV (20%)"}, "desorption_barrier_of_the_by_product_eV": {"r²SCAN+rVV10": 0.4, "rev-vdW-DF2": 0.32, "optB88-vdW": 0.45, "HSE06-D3(BJ)": 0.39, "spread": "0.13 eV (32%)"}, "vibrations": "calculated", "log10_prefactor_per_second_at_250_C": 12.7}, "log10_rate_of_the_fastest_reaction_per_site_per_second": {"r²SCAN+rVV10": [5.3, 4.8, 3.9], "rev-vdW-DF2": [5.1, 4.2, 3.3], "optB88-vdW": [5.4, 5.3, 5.1], "HSE06-D3(BJ)": [5.4, 5.2, 4.7], "spread": [0.3, 1.1, 1.8]}, "other_reactions": [{"equation": "SiMe₃(NMe₂) → SiC₅H₁₅N(H)*, with what it took from the face in brackets", "r²SCAN+rVV10": {"reaction_energy_eV": -1.56}, "notes_on_the_results": {"doubts": ["No barrier was found.", "At 250 °C its product mostly falls back."]}}, {"equation": "SiMe₃(NMe₂) → SiMe₃* + NMe₂*", "doubts": ["Some of these results are doubtful; see the notes after them."], "r²SCAN+rVV10": {"top_eV": -0.31, "reaction_energy_eV": -1.31}, "notes_on_the_results": {"doubts": ["At 250 °C its product mostly falls back.", "Its reaction energy is that of a lower form of the product, to which no way was calculated."]}}]}}, "inhibitor_layers": {"Ru(0001)": {"form": "a layer of SiC₅H₁₄N from SiMe₃(NMe₂), held by C–Ru and N–Ru bonds (SiMe₃(NMe₂) → SiC₅H₁₄N* + ½ H₂)", "molecules_in_the_cell": 3, "molecules_per_nm2": 1.9, "height_Å": 5.4, "bonds_to_the_face": {"C–Ru": {"for_each_molecule": 3.0, "mean_Å": 2.33}, "N–Ru": {"for_each_molecule": 1.0, "mean_Å": 2.34}}, "share_of_the_face_hidden_from_above": 0.8, "widest_opening_from_above_Å": 1.8, "widest_opening_with_one_missing_Å": 7.6, "energy_of_adding_the_first_eV": {"r²SCAN+rVV10": -1.65, "rev-vdW-DF2": -1.35, "optB88-vdW": -1.29, "spread": "0.36 eV (22%)"}, "loss_by_heat": {"equation": "C₅H₁₄NSi* → CH₂* + C₄H₁₂NSi*", "doubts": ["Only the scission of one of each molecule's Si–C bonds was searched. Its other bonds may part far sooner.", "Some of these results are doubtful; see the notes after them."], "top_eV": {"r²SCAN+rVV10": 0.25, "rev-vdW-DF2": 0.23, "optB88-vdW": 0.3, "spread": "0.07 eV (28%)"}, "reaction_energy_eV": {"r²SCAN+rVV10": -0.73, "rev-vdW-DF2": -0.68, "optB88-vdW": -0.59, "spread": "0.14 eV (19%)"}, "vibrations": "calculated and estimated", "log10_rate_of_crossing_its_top_per_molecule_per_second": {"r²SCAN+rVV10": [10.1, 10.6, 11.0], "rev-vdW-DF2": [10.3, 10.8, 11.1], "optB88-vdW": [9.4, 10.1, 10.5], "spread": [0.9, 0.7, 0.6]}, "notes_on_the_results": {"doubts": ["By r²SCAN+rVV10 at 250 °C its product mostly falls back, so its rate of crossing is an upper limit on its decomposing by this path.", "Another proposed path, which might be lower, came to nothing in DFT.", "In C₅H₁₄NSi* → CH₂* + C₄H₁₂NSi* nothing was followed to the gas. Its products were reached by no joined path, and may still lie far above their lowest places. So the molecule may decompose nearly as fast as it crosses that top.", "Its reaction energy is that of a lower form of the product, to which no way was calculated."]}}, "loss_by_H₂": {"equation": "C₅H₁₄NSi* + H₂ → SiMe₃(NMe₂) + H*", "doubts": ["Some of these results are doubtful; see the notes after them."], "top_eV": {"r²SCAN+rVV10": -0.13, "rev-vdW-DF2": 0.01, "optB88-vdW": 0.06, "spread": "0.19 eV (146%)"}, "reaction_energy_with_the_by_product_in_the_gas_eV": {"r²SCAN+rVV10": 0.61, "rev-vdW-DF2": 0.45, "optB88-vdW": 0.54, "spread": "0.16 eV (26%)"}, "vibrations": "calculated", "log10_rate_per_molecule_per_second": {"r²SCAN+rVV10": [-1.6, 2.5, 4.5], "rev-vdW-DF2": [1.6, 3.6, 3.9], "optB88-vdW": [2.0, 3.4, 3.5], "spread": [3.6, 1.1, 1.0]}, "notes_on_the_results": {"doubts": ["This is of H₂'s binding. The face has rearranged under the bound molecule, in that 2 of its Ru–C and 1 of its Ru–H bonds parted. The binding includes that, and no barrier to it was searched for.", "This is of H₂'s binding. The bound molecule has a bond far longer than in the gas (H–H, by 31%), so it's only loosely called whole.", "The layer is crowded, in that its weakest molecule gains 0.4 eV less than a lone one in r²SCAN+rVV10. Any one molecule's loss can relieve that, so a fast loss may only thin the layer."]}}}, "TiO₂": {"form": "a layer of SiC₃H₉ from SiMe₃(NMe₂), held by Si–O bonds, in place of some of the face's H (SiMe₃(NMe₂) + H* → SiC₃H₉* + C₂H₇N)", "molecules_in_the_cell": 5, "molecules_per_nm2": 3.4, "height_Å": 3.5, "bonds_to_the_face": {"Si–O": {"for_each_molecule": 1.0, "mean_Å": 1.67}}, "share_of_the_face_hidden_from_above": 0.91, "widest_opening_from_above_Å": 1.5, "widest_opening_with_one_missing_Å": 3.0, "face's_protons_left_in_the_cell": {"O–H": 1}, "energy_of_adding_the_first_eV": {"r²SCAN+rVV10": -1.23, "rev-vdW-DF2": -1.14, "optB88-vdW": -1.32, "HSE06-D3(BJ)": -1.38, "ωB97M-V": -1.24, "spread": "0.24 eV (20%)"}, "loss_by_H₂": {"equation": "C₃H₉OSi* + H₂ → C₃H₁₀OSi + H*", "top_eV": {"r²SCAN+rVV10": 1.61, "rev-vdW-DF2": 1.67, "optB88-vdW": 1.69, "HSE06-D3(BJ)": 1.63, "ωB97M-V": 1.69, "spread": "0.08 eV (5%)"}, "reaction_energy_with_the_by_product_in_the_gas_eV": {"r²SCAN+rVV10": 2.17, "rev-vdW-DF2": 2.12, "optB88-vdW": 2.36, "HSE06-D3(BJ)": 2.15, "ωB97M-V": 2.05, "spread": "0.31 eV (14%)"}, "vibrations": "calculated", "log10_rate_per_molecule_per_second": {"r²SCAN+rVV10": [-17.5, -12.8, -9.9], "rev-vdW-DF2": [-17.3, -13.2, -10.4], "optB88-vdW": [-19.7, -14.3, -10.9], "HSE06-D3(BJ)": [-17.2, -12.7, -10.0], "ωB97M-V": [-17.1, -13.2, -10.5], "spread": [2.6, 1.6, 1.0]}}}}, "precursor_on_a_full_layer": {"Ru(0001)": {"note": "These take the layer as given, though r²SCAN+rVV10 doesn't show it to stay at 150 or 250 or 350 °C.", "cell": "1.57 nm², with 163 atoms in the slab and its layer, 2×2 k-points and a cutoff of 510 eV", "not_searched": ["The clean face's reaction Ru(EtCp)₂ → Ru(EtCp)* + EtCp* wasn't searched here."], "whole_molecule": {"shortest_distances_Å": {"its H to an inhibitor's H": 2.06}, "height_of_its_Ru_above_the_undisturbed_layer's_highest_heavy_atom_Å": 2.9, "bader_charge_of_the_bound_molecule_e": -0.01, "binding_energy_eV": {"r²SCAN+rVV10": -0.63, "rev-vdW-DF2": -0.56, "optB88-vdW": -0.82, "spread": "0.26 eV (41%)"}, "vibrations": "estimated", "desorption": {"log10_rate_constant_per_second": {"r²SCAN+rVV10": [12.0, "at once", "at once"], "rev-vdW-DF2": [12.8, "at once", "at once"], "optB88-vdW": [9.8, 11.4, 12.5], "spread": [3.0, null, null]}}}, "fastest_reaction_by_r²SCAN+rVV10_at_250_C": {"equation": "Ru(EtCp)₂ → C₁₄H₁₇Ru* + H*, by C–H scission", "doubts": ["Some of these results are doubtful; see the notes after them."], "sort": "scission of one of its C–H bonds", "lengths_at_its_top_Å": {"C–H, parting": 1.51}, "barrier_eV": {"r²SCAN+rVV10": 0.75, "rev-vdW-DF2": 0.95, "optB88-vdW": 0.91, "spread": "0.20 eV (27%)"}, "reaction_energy_eV": {"r²SCAN+rVV10": -0.47, "rev-vdW-DF2": -0.14, "optB88-vdW": -0.47, "spread": "0.33 eV (70%)"}, "vibrations": "estimated", "log10_prefactor_per_second_at_250_C": 12.6, "notes_on_the_results": {"doubts": ["By r²SCAN+rVV10 at 250 °C its H could return within a second, so its rate holds only if that H is carried off.", "The search moved inhibitors by up to 2.6 Å across the face, and the energies include that. No barrier to those moves was calculated, so the layer may block more than this shows."]}}, "log10_rate_of_the_fastest_reaction_per_site_per_second": {"r²SCAN+rVV10": [-1.5, -1.6, -1.6], "rev-vdW-DF2": [-4.8, -4.3, -3.8], "optB88-vdW": [-1.3, -1.4, -1.4], "spread": [3.5, 2.9, 2.4]}}, "TiO₂": {"cell": "1.46 nm², with 177 atoms in the slab and its layer, 1×1 k-points and a cutoff of 540 eV", "not_searched": ["The layer leaves no site for exchange of its EtCp with the face's O–H.", "The clean face's reaction Ru(EtCp)₂ → Ru(EtCp)* + EtCp* wasn't searched here."], "whole_molecule": {"shortest_distances_Å": {"its H to an inhibitor's H": 2.22}, "height_of_its_Ru_above_the_undisturbed_layer's_highest_heavy_atom_Å": 0.9, "bader_charge_of_the_bound_molecule_e": 0.0, "binding_energy_eV": {"r²SCAN+rVV10": -0.74, "rev-vdW-DF2": -0.66, "optB88-vdW": -0.97, "HSE06-D3(BJ)": -0.78, "ωB97M-V": -0.86, "spread": "0.31 eV (42%)"}, "vibrations": "estimated", "desorption": {"log10_prefactor_per_second_at_250_C": 18.2, "log10_rate_constant_per_second": {"r²SCAN+rVV10": [10.7, 12.2, "at once"], "rev-vdW-DF2": [11.7, 13.0, "at once"], "optB88-vdW": [8.0, 10.0, 11.3], "HSE06-D3(BJ)": [10.3, 11.8, 12.9], "ωB97M-V": [9.3, 11.0, 12.2], "spread": [3.7, 3.0, null]}}}, "fastest_reaction_by_r²SCAN+rVV10_at_250_C": {"equation": "O–[C₃H₉Si]* + Ru(EtCp)₂ → O–Ru(EtCp)* + [C₃H₉Si]EtCp, where the inhibitor's group is in square brackets", "doubts": ["Its way in between the inhibitors wasn't followed all the way from the gas, and may have a higher point."], "sort": "an attack across the Si–O bond that anchors the inhibitor", "lengths_at_its_top_Å": {"Si–O, parting": 2.16, "Si–C, forming": 1.99, "Ru–O, forming": 2.26}, "barrier_eV": {"r²SCAN+rVV10": 4.07, "rev-vdW-DF2": 4.1, "optB88-vdW": 3.97, "HSE06-D3(BJ)": 4.43, "ωB97M-V": 4.28, "spread": "0.46 eV (11%)"}, "reaction_energy_with_the_by_product_in_the_gas_eV": {"r²SCAN+rVV10": 3.53, "rev-vdW-DF2": 3.42, "optB88-vdW": 3.32, "HSE06-D3(BJ)": 3.69, "ωB97M-V": 3.76, "spread": "0.44 eV (12%)"}, "desorption_barrier_of_the_by_product_eV": {"r²SCAN+rVV10": 1.02, "rev-vdW-DF2": 0.84, "optB88-vdW": 1.18, "HSE06-D3(BJ)": 0.88, "ωB97M-V": 1.12, "spread": "0.34 eV (33%)"}, "vibrations": "estimated", "log10_prefactor_per_second_at_250_C": 11.6}, "log10_rate_of_the_fastest_reaction_per_site_per_second": {"r²SCAN+rVV10": [-43.2, -35.5, -30.2], "rev-vdW-DF2": [-44.5, -36.5, -31.1], "optB88-vdW": [-39.2, -32.3, -27.5], "HSE06-D3(BJ)": [-47.0, -38.6, -32.8], "ωB97M-V": [-44.2, -36.3, -30.9], "spread": [7.8, 6.3, 5.3]}}}, "precursor_on_a_layer_with_one_molecule_missing": {"Ru(0001)": {"note": "These take the layer as given, though r²SCAN+rVV10 doesn't show it to stay at 150 or 250 or 350 °C.", "cell": "1.57 nm², with 142 atoms in the slab and its layer, 2×2 k-points and a cutoff of 510 eV", "not_searched": ["No further reaction was searched, since in the learned potential the precursor reacts freely with the face itself."], "whole_molecule": {"shortest_distances_Å": {"its H to the face's Ru": 1.79, "its Ru to the face's Ru": 2.47}, "height_of_its_Ru_above_the_undisturbed_layer's_highest_heavy_atom_Å": -2.6, "bader_charge_of_the_bound_molecule_e": -0.33, "binding_energy_eV": {"r²SCAN+rVV10": -0.91, "rev-vdW-DF2": -0.58, "optB88-vdW": -0.83, "spread": "0.33 eV (36%)"}, "vibrations": "estimated", "desorption": {"log10_prefactor_per_second_at_250_C": 18.0, "log10_rate_constant_per_second": {"r²SCAN+rVV10": [6.7, 8.9, 10.3], "rev-vdW-DF2": [10.6, 12.0, 13.0], "optB88-vdW": [7.6, 9.6, 10.9], "spread": [3.9, 3.1, 2.7]}}}, "fastest_reaction_by_r²SCAN+rVV10_at_250_C": {"equation": "Ru(EtCp)₂ → C₁₄H₁₇Ru* + H*, by C–H scission", "doubts": ["Some of these results are doubtful; see the notes after them."], "sort": "scission of one of its C–H bonds", "lengths_at_its_top_Å": {"C–H, parting": 1.4}, "barrier_eV": "Its top lies below the bound state that is given.", "top_eV": {"r²SCAN+rVV10": -1.06, "rev-vdW-DF2": -0.71, "optB88-vdW": -0.91, "spread": "0.35 eV (33%)"}, "reaction_energy_eV": {"r²SCAN+rVV10": -1.36, "rev-vdW-DF2": -0.99, "optB88-vdW": -1.31, "spread": "0.37 eV (27%)"}, "vibrations": "estimated", "notes_on_the_results": {"doubts": ["By r²SCAN+rVV10 at 250 °C its H could return within a second, so its rate holds only if that H is carried off.", "Its saddle wasn't followed down to the reactants and the products."]}}, "log10_rate_of_the_fastest_reaction_per_site_per_second": {"r²SCAN+rVV10": [4.2, 4.1, 4.1], "rev-vdW-DF2": [4.2, 4.1, 4.1], "optB88-vdW": [4.2, 4.1, 4.1], "spread": [0.0, 0.0, 0.0]}}}, "comparison": {"about": "These are calculated steps on ideal slabs, and no forecast of whether or where a film grows, even where the methods agree. A rule that we built on such steps called 22 of 50 published cases of selective deposition rightly (44%), where always saying “no selectivity” gets 25. What follows comes from the same states as the rates above. The precursor's uptake is how often an empty site gains it for at least a second. Where the bound molecule stays that long, every collision is assumed to count, less any that a calculated saddle before that state turns back. Otherwise it's the collisions times the chance of its likeliest reaction that leaves its central atom there. It has a range where a product can fall back or carry that atom off, or where the whole molecule, if it ignored its neighbours, would fill most sites but leaves within a second, as the further step that uses that state up takes a second or no time. Where r²SCAN+rVV10 has a by-product leave within that second, its calculated exit is the further step, and gives no range. By our own criterion the inhibitor stays where a lone molecule takes the layer's form within 100 s at 100 Pa, and then can't return to the gas within a second. A form that loses an H to a metal, or an acidic one to a bare metallic nitride's N or a metal's adsorbed O (whose hop to the metal is assumed), stays instead unless it's over 0.2 eV uphill in free energy, with that H adsorbed or gone as H₂ at 0.1 Pa, and always where we lack the H's energy. The layer is then taken to be complete, unless heat removes one of its molecules, or takes one over the top of a scission on a metal (other than a β hydrogen's), within a second, which may only thin it, and the precursor then has no rate. Nor has it where a form that wouldn't last crosses such a top, or loses one of two fragments other than H, sooner than it returns to the gas. Otherwise, where no form stays the surface is taken to be clean, though a few molecules may still break there, and where only another form does, whose layer wasn't calculated, the precursor has no rate. A layer is full by our own cut-off on what a further molecule gains, and a missing molecule's site is as it was before the inhibitor came. Further bonds, cross-links and reactions of a molecule's leftover ligands are left out, and only a few sorts of loss were searched. A form that has given off a by-product is assumed not to return, though on a hydroxylated oxide it might, by taking a neighbouring OH's proton.", "the_inhibitor's_fate": {"Ru(0001)": {"note": "These leave out a possible way of decomposing, which wasn't searched.", "r²SCAN+rVV10": ["thins or decomposes", "thins or decomposes", "thins or decomposes"], "rev-vdW-DF2": ["thins or decomposes", "thins or decomposes", "thins or decomposes"], "optB88-vdW": ["thins or decomposes", "thins or decomposes", "thins or decomposes"]}, "TiO₂": {"note": "These leave out its decomposition, which has no calculated rate.", "r²SCAN+rVV10": ["stays", "stays", "stays"], "rev-vdW-DF2": ["stays", "stays", "stays"], "optB88-vdW": ["stays", "stays", "stays"], "HSE06-D3(BJ)": ["stays", "stays", "stays"]}}, "log10_of_the_precursor's_uptake_on_Ru(0001)_over_that_on_TiO₂": {"without the inhibitor": {"r²SCAN+rVV10": ["0.0 to 13.8", 11.3, 9.8], "rev-vdW-DF2": [14.1, 11.6, 10.2], "optB88-vdW": ["0.0 to 10.8", 9.4, 8.0], "spread": [14.1, 2.2, 2.2]}}, "at_250_C": {"the inhibitor": "By r²SCAN+rVV10, on Ru(0001) the inhibitor thins or decomposes, and on TiO₂ it stays. On Ru(0001) heat breaks up a better-held molecule of the layer in very roughly 10^-11 s (C₅H₁₄NSi* → CH₂* + C₄H₁₂NSi*, -0.7 eV), though its fragments may rejoin. What that leaves can differ from the calculated gap. On Ru(0001) H₂ removes a better-held molecule of the layer in about 10^-3 s (C₅H₁₄NSi* + H₂ → SiMe₃(NMe₂) + H*, +0.6 eV), which may only thin it, as it's crowded. What that leaves can differ from the calculated gap. On TiO₂ no rate is given for the layer's loss by heat.", "without the inhibitor": "By r²SCAN+rVV10, on Ru(0001) the precursor binds by 3.2 eV and stays, and is assumed to be taken up at every collision, which is an upper limit, as any barrier on its way in is left out. On Ru(0001) its bound state already has a bond far longer than in the gas, and so is partly reacted. On TiO₂ the precursor is taken up by reacting (O–H* + Ru(EtCp)₂ → O–Ru(EtCp)* + EtCpH), at about 10^-7 s⁻¹. Its calculated uptake is at least tenfold faster on Ru(0001) by all 3 methods."}}, "run_times": {"about": "Measured hours of all the calculations that this pair draws on, most of which other records share. A card is a GPU.", "programs": ["dft", "dft", "PET-MAD-S 1.6.0", "simple-dftd3 1.7"], "r²SCAN+rVV10": {"core_hours": 2399.3, "card_hours": 0.7}, "rev-vdW-DF2": {"core_hours": 189.05}, "optB88-vdW": {"core_hours": 185.14}, "HSE06-D3(BJ)": {"core_hours": 13.99, "card_hours": 0.36}, "ωB97M-V": {"core_hours": 44.83, "card_hours": 0.38}, "searches, and other runs": {"core_hours": 754.27, "card_hours": 0.3}}}